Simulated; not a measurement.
{"formula": "AuAsO4", "space_group": "C2/c", "property": "lattice thermal conductivity", "of": {"temperature_K": 600}, "method": {"name": "the phonons' Boltzmann equation with three-phonon, four-phonon and isotope scattering, and wave-like tunnelling between branches, on forces from r²SCAN", "program": "The DFT code, phono3py 4.13 and FourPhonon 1.3, with our own scripts for the force constants", "known_error": "In our test of r²SCAN near 300 K on 44 crystals that are bonded in three dimensions, it lay typically 13% above single crystals' measured values and 50% above polycrystals', and one in ten was off by a factor of 2."}, "notes": ["The crystal is taken as perfectly ordered, and any mixing of its elements on one kind of site, as in a solid solution, would usually lower the conductivity, and greatly if their masses differ widely.", "The conductivity is a mean over directions, for the perfect lattice as it is at 0 K, whether or not that survives to this temperature.", "The force constants were fitted to the forces in 118 randomly displaced supercells, with Born charges found by perturbation theory with r²SCAN.", "The strongest bonds set the cubic forces' share, which says little of a loosely held atom.", "The carriers' medians are weighted by the heat that each mode carries, and that of the free path needn't be the product of the other two. These medians follow whichever modes still carry the heat, so more scattering can raise them.", "The carriers' speed along a direction is only its part that way, and the figures that name no direction are of the mean.", "Branches are counted from the lowest at each wavevector.", "The phonons' mesh has 630 wavevectors, and a listed mode's share of the heat is that of all its equivalent wavevectors together. The modes nearest Γ also stand for the longer waves that the mesh misses, so their shares, and those of the lowest frequencies, depend on the mesh. The four-phonon rates are sampled at random, so the lifetime and share of a mode that is scattered mostly that way can be far off.", "Tunnelling between branches is in the conductivity, and is left out of the shares of the heat and of the medians.", "The grains' walls are taken to scatter every phonon. The values by axis within one grain have the bulk crystal's tunnelling.", "An element's sites are numbered in the order in which the structure lists them.", "Wavevectors q are in the reciprocal axes of the conventional cell.", "The values leave out spin–orbit coupling.", "The remaining notes are on the crystal's structure and ground state.", "In our tests on compounds of Rh, Ir, Pd, Pt or Au with oxygen or a halogen, the gap in r²SCAN was typically 30 to 50% narrower than HSE06's, which may itself be too wide."], "structure": {"cell": {"a": 8.031, "b": 5.879, "c": 7.849, "beta": 96.33}, "sites": [["Au", "4c", 0.25, 0.25, 0], ["As", "4e", 0, 0.0658, 0.25], ["O", "8f", 0.0212, 0.2291, 0.0743], ["O", "8f", 0.1808, 0.0861, 0.7826]], "relaxed_in": "r²SCAN", "starting_structure": "a calculated one from the Materials Project"}, "values": {"conductivity_W_per_m_K": 3.8, "conductivity_by_axis_W_per_m_K": {"a": 5.0, "b": 1.8, "c": 4.7}, "principal_conductivities_W_per_m_K": [1.8, 4.2, 5.4], "isotopically_pure_conductivity_W_per_m_K": 3.8, "conductivity_in_100_nm_grains_W_per_m_K": 2.9, "conductivity_by_axis_within_one_100_nm_grain_W_per_m_K": {"a": 3.9, "b": 1.4, "c": 3.6}, "frequency_below_which_heat_is_carried_in_100_nm_grains_cm-1": {"50%": 57, "90%": 209}, "percent_of_heat_by_the_lowest_three_branches_in_100_nm_grains": 58, "lattice_thermal_diffusivity_mm2_per_s": 1.6, "isochoric_heat_capacity_MJ_per_m3_K": 2.44, "heat_carriers": {"median_free_path_nm": 20, "median_speed_km_per_s": 2.3, "median_lifetime_ps": 8.5, "percent_of_heat_capacity_that_carries_half_the_heat": 1.4}, "heat_carriers_along_the_best_direction": {"median_speed_km_per_s": 2.0, "median_lifetime_ps": 11, "percent_of_heat_capacity_that_carries_half_the_heat": 0.62}, "heat_carriers_along_the_worst_direction": {"median_speed_km_per_s": 1.3, "median_lifetime_ps": 9.8, "percent_of_heat_capacity_that_carries_half_the_heat": 0.57}, "frequency_below_which_heat_is_carried_cm-1": {"50%": 44, "90%": 185}, "percent_of_heat_by_frequency_cm-1": {"0 to 25": 23, "25 to 50": 35, "50 to 75": 10, "75 to 100": 9, "100 to 125": 5, "125 to 150": 4, "150 to 175": 2, "175 to 200": 3, "200 to 225": 2, "225 to 250": 2, "over 250": 4}, "percent_of_heat_by_branch": {"1": 18, "2": 23, "3": 26, "4": 4, "5": 6, "6": 5, "7 to 36": 18}, "modes_that_carry_the_most_heat": [{"branch": 3, "at": "q = (0, 0, 1/7)", "equivalent_wavevectors": 2, "frequency_cm-1": 22, "speed_km_per_s": 4.2, "lifetime_ps": 72, "percent_of_heat": 4.1}, {"branch": 3, "at": "q = (1/5, 0, 0)", "equivalent_wavevectors": 2, "frequency_cm-1": 30, "speed_km_per_s": 4.2, "lifetime_ps": 35, "percent_of_heat": 2.9}, {"branch": 3, "at": "q = (0, 1/9, 1/7)", "equivalent_wavevectors": 4, "frequency_cm-1": 27, "speed_km_per_s": 3.3, "lifetime_ps": 32, "percent_of_heat": 2.1}, {"branch": 3, "at": "q = (1/5, 1/9, 0)", "equivalent_wavevectors": 4, "frequency_cm-1": 34, "speed_km_per_s": 3.3, "lifetime_ps": 23, "percent_of_heat": 1.9}, {"branch": 3, "at": "q = (1/5, 1/9, −1/7)", "equivalent_wavevectors": 4, "frequency_cm-1": 47, "speed_km_per_s": 4.2, "lifetime_ps": 12, "percent_of_heat": 1.4}, {"branch": 2, "at": "q = (0, 1/9, 1/7)", "equivalent_wavevectors": 4, "frequency_cm-1": 21, "speed_km_per_s": 2.5, "lifetime_ps": 35, "percent_of_heat": 1.3}, {"branch": 2, "at": "q = (0, 1/9, 0)", "equivalent_wavevectors": 2, "frequency_cm-1": 12, "speed_km_per_s": 2.0, "lifetime_ps": 87, "percent_of_heat": 1.1}, {"branch": 2, "at": "q = (0, 0, 1/7)", "equivalent_wavevectors": 2, "frequency_cm-1": 14, "speed_km_per_s": 2.3, "lifetime_ps": 62, "percent_of_heat": 1.1}], "heat_capacity_weighted_anharmonic_linewidth_percent_of_frequency": 3.9, "that_linewidth_without_four_phonon_scattering_percent": 2.2, "cubic_forces_at_classical_thermal_displacements_percent_of_harmonic": 21, "four_phonon_percent_of_heat_carrying_phonons_scattering": 37, "tunnelling_percent_of_conductivity": 11}, "ground_state": {"method": "r²SCAN", "program": "dft", "energy_above_hull_meV_per_atom": 0, "magnetic_order": "none"}, "notes_on_the_results": {"notes": ["The direction of the lowest principal value lies along b.", "The conductivity would be 66% higher without four-phonon scattering, and 1% lower in the relaxation-time approximation.", "Our own correction for the longest sound waves, which phono3py's mesh samples poorly, gives 10% of the conductivity.", "Tunnelling isn't calculated again for the mean values without four-phonon scattering, with one isotope of each element and in grains, but is held at 0.42 W/(m K).", "By the fitted force constants, the lowest optical mode at Γ is 85 cm⁻¹, moving the atoms mostly along b, with 82% of its kinetic energy on Au and 14% on O; and the lowest mode of the waves that double the cell, at q = (1/2, 1/2, 0), is 23 cm⁻¹, with 38% of its kinetic energy on Au, 32% on As and 30% on O (17% on O2 and 13% on O1). Under 40 cm⁻¹ the fit can be off by tens of cm⁻¹, and can hide a weak instability.", "A separate calculation of its harmonic spectrum, by frozen waves, found no imaginary mode at its own wavevectors."]}, "run_times": {"this_property": ["Drawing of randomly displaced supercells: 2 s on 4 vCPUs (AMD EPYC).", "r²SCAN single point, 66 runs: from 13 s (36 atoms, 6 k-points) to 29 s (60 atoms, 4 k-points) on 4 vCPUs (AMD EPYC), summing to 23 min.", "r²SCAN single point, 56 runs: from 8 s (48 atoms, 2×2×2 k-mesh) to 20 s (60 atoms, 6 k-points) on 16 vCPUs (AMD EPYC), summing to 11 min.", "r²SCAN DFPT permittivity and Born charges with their ground state (12 atoms, 96 k-points, further k-points of its own for the field's response): 17 s on 16 vCPUs (AMD EPYC).", "phono3py and FourPhonon, phonon Boltzmann transport with three-phonon scattering and randomly sampled four-phonon processes, after a fit of force constants to given forces (12 atoms, 630 three-phonon q-points): 4.5 min on 16 vCPUs (AMD EPYC).", "Together these used 5.8 vCPU-hours."]}}